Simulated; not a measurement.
{"property": "formation energy and charge levels of a defect in a 2D semiconductor or insulator", "host": "monolayer h-BN (honeycomb)", "formula": "BN", "defect": "Al on a site of B beside O on a site of N", "symbol": "Al_B–O_N", "series": ["Atoms on a site of B, beside O on a site of N, in monolayer h-BN, with what is put in changing", "Monolayers with Al on the site of a cation beside O on the site of an anion, with the host changing"], "method": "Plane-wave PAW DFT in our DFT code, on a free-standing monolayer that repeats only in its plane, with no symmetry and no vibrations. r²SCAN+rVV10 made 66 rough relaxations in a cell of 50 sites at one k-point, from different sites, remade bonds, random moves and net spins, and from the lowest neutral shapes among 120 relaxations in a learned potential. The search had no starts from the learned potential PET-MAD. In 3,051 other cases its starts gave a neutral form over 0.1 eV (4% of a typical gap) below the other first starts' in 1.0%, and such a form of another defect in 2.4%. That test covered only neutral states. r²SCAN+rVV10 relaxed the lowest few at each charge in the main cell of 162 sites at Γ, and HSE06, which has no dispersion here, relaxed the lowest few of those, and each charge's shape at the next. r²SCAN+rVV10 also tried HSE06's lowest. rev-vdW-DF2 relaxed only r²SCAN+rVV10's lowest, or failing that HSE06's. Each of these three functionals has its own lattice, which is held. Forces were brought under 0.025 eV/Å. The charges from −2 to +2 were tried. The screened hybrid is a single point on HSE06's structure. It is r²SCAN with a share of exact exchange that follows the sheet's calculated screening, from 18% at short range to 100% at long range. Spin–orbit coupling is only in the values that name it, which are single points with any moment along the normal. Each listed charge's lowest state in the main cell was tested by our DFT code's search for lower electronic states. A charged cell is corrected to a lone defect by our own form of the dielectric-slab correction (after Komsa and others, Phys. Rev. X 4, 031044), with r²SCAN+rVV10's static polarisabilities and the far atoms' potentials. The large cell has 288 sites.", "lab_check_and_known_error": "This kind missed its lab check for levels, sites and ionisation energies, and passed it for the type of doping. The levels were measured by tunnelling in Mo and W dichalcogenides on substrates, while these sheets are free, and are themselves uncertain by 0.1 to 0.35 eV. With spin–orbit shifts added, HSE06's one-electron levels missed 21 measured depths by 0.30 eV on average (14% of the gap, against a mark of 10%), mostly by being shallower, and ordered 87% of clearly different pairs rightly. Its charge transition levels missed 12 by 0.29 eV (15%), the screened hybrid's by 0.27 (14%), and both ordered only 55% rightly. HSE06 had the measured type of doping in 24 of 26 cases, and the site, shape or spin in 10 of 14, some of them measured on thicker crystals, and two hosts' ionisation energies missed by 3% on average. Before doubtful measurements were set aside those were 25 of 29, 10 of 15 and, for three hosts, 6%. No formation energy was checked against a measurement. In r²SCAN+rVV10, and mostly in Mo and W dichalcogenides, a cell about twice as large moved formation energies and levels by 0.02 eV on average (under 1% of the mean energy or gap), though a shallow carrier's can move by 0.2. In that functional VASP repeated 49 formation energies to 0.02 eV on average (0.7% of their mean size), and 99 levels to under 0.01 eV (0.3% of the gap). In 59 cases from across this kind, a search with three times the starts found an HSE06 state that was over 0.1 eV lower (4% of a typical gap) at 10 of 195 charges, by up to 0.85 eV, though at none in a Mo or W dichalcogenide.", "definitions": "A defect counts as named while its guests stay near their sites and no other atom leaves its own by most of a bond. Other defects of the same atoms, such as swaps, weren't searched in full. Charge transition levels are thermodynamic, between the lowest shapes and spins found at each charge, and include the weakly screened energy of charging a sheet in vacuum. Of the band gaps, only the screened hybrid's and G₀W₀'s have that energy too, so a level just beyond another method's edge (a negative depth) can be inside a free sheet's gap. The screened hybrid's depths can be a few tenths of an eV too large, as its gap is mostly wider than G₀W₀'s and lacks spin–orbit coupling. A substrate or a dielectric would narrow the gap, and make donors and acceptors shallower. A carrier spreads over the cell if its mean weight on the outer half of the atoms is over 60% of that on all. A charge that is only such a carrier isn't counted, and a method that doesn't hold a charge has no value for its levels. A defect that is positive at mid-gap acts as a donor, and one that is negative as an acceptor, while a neutral one may still be a deep trap. There two charges are given where a level lies within 0.1 eV, and a neutral defect's spread carrier counts as given up. The screening length is 2π times the in-plane polarisability. One-electron levels are Kohn–Sham eigenvalues above that method's valence band, aligned by the far atoms with no charge correction. They're among the ten bands on either side of the last filled one, less those that spread over the cell. Without spin or spin–orbit coupling each holds two electrons. HSE06's solid reservoirs have r²SCAN+rVV10's cells, which are scaled to its own minimum unless they hold layers, chains or molecules. In a limit that is rich in one of the host's elements, the monolayer sets the other's, and no further compound is considered. A method in which the monolayer is unstable against its elements has no such limits. Heights count from the bent sheet, and nearest atoms are in Å from the defect's middle, with z along the normal. Moments are Hirshfeld's. A small v is a vacancy.", "notes": ["The bottom of this sheet's conduction band is a weakly bound state near the vacuum level, so depths from it are less sure.", "Al_B–O_N(+1) bends or strains the whole cell, so its energy depends on the cell's size.", "Al_B–O_N(-1) bends or strains the whole cell, so its energy depends on the cell's size.", "At the charge +2, r²SCAN+rVV10 didn't hold a further hole at the defect.", "At the charge -2, r²SCAN+rVV10 didn't hold a further electron at the defect."], "host_values": {"lattice_constants_Å": {"HSE06": [2.495], "r²SCAN+rVV10": [2.499], "rev-vdW-DF2": [2.509]}, "bonds_in_HSE06_Å": {"B–N": [1.44]}, "band_gap_eV": {"HSE06": 5.67, "screened hybrid": 7.72, "r²SCAN+rVV10": 5.21, "rev-vdW-DF2": 4.36, "r²SCAN+rVV10 with spin–orbit coupling": 5.21, "G₀W₀ from r²SCAN, on HSE06's structure": 7.34}, "valence_band_from_the_vacuum_eV": {"HSE06": -6.57, "screened hybrid": -7.85, "r²SCAN+rVV10": -6.04, "rev-vdW-DF2": -5.97, "r²SCAN+rVV10 with spin–orbit coupling": -6.04}, "static_screening_length_in_r²SCAN+rVV10_Å": 8.6, "formation_energy_eV_per_formula_unit": {"HSE06": -2.67, "r²SCAN+rVV10": -2.69, "rev-vdW-DF2": -2.55}}, "formation_energy_when_neutral_eV": {"caution": "Some of these results are doubtful; see the notes after them.", "from fcc Al, O₂ gas, α-B and N₂ gas": {"HSE06": 1.36, "r²SCAN+rVV10": 1.16, "rev-vdW-DF2": 1.13, "r²SCAN+rVV10 in the large cell": 1.17}, "on the two limits": "They are lower bounds, since a guest's own compounds with the host's elements may form first, which can raise them by several eV.", "B-rich, with Al from fcc Al and O from O₂ gas": {"HSE06": -1.31, "r²SCAN+rVV10": -1.53, "rev-vdW-DF2": -1.42}, "N-rich, with Al from fcc Al and O from O₂ gas": {"HSE06": -1.31, "r²SCAN+rVV10": -1.53, "rev-vdW-DF2": -1.42}, "notes_on_the_results": {"caution": ["The defect bends or strains the whole cell, so its energies depend on the cell's size, and a substrate would change them."]}}, "energy_to_part_it_into_its_two_neutral_defects_eV": {"HSE06": 2.91, "r²SCAN+rVV10": 2.84, "rev-vdW-DF2": 2.76}, "charge_with_the_Fermi_level_at_mid_gap": {"HSE06": "0", "screened hybrid": "0", "r²SCAN+rVV10": "0", "rev-vdW-DF2": "0"}, "charges_stable_within_the_gap": {"HSE06": [1, 0, -1], "screened hybrid": [1, 0, -1]}, "charge_transition_levels": [{"transition": "(+1/0)", "from_the_vacuum_eV": {"HSE06": -4.86, "screened hybrid": -4.95, "r²SCAN+rVV10": -4.92, "rev-vdW-DF2": -5.03, "r²SCAN+rVV10 with spin–orbit coupling": -4.92, "r²SCAN+rVV10 in the large cell": -4.9}, "above_the_valence_band_eV": {"HSE06": 1.71, "screened hybrid": 2.9, "r²SCAN+rVV10": 1.12, "rev-vdW-DF2": 0.94, "r²SCAN+rVV10 with spin–orbit coupling": 1.12, "r²SCAN+rVV10 in the large cell": 1.14}, "below_the_conduction_band_eV": {"HSE06": 3.96, "screened hybrid": 4.82, "r²SCAN+rVV10": 4.08, "rev-vdW-DF2": 3.42, "r²SCAN+rVV10 with spin–orbit coupling": 4.08, "r²SCAN+rVV10 in the large cell": 4.06}}, {"transition": "(0/-1)", "from_the_vacuum_eV": {"HSE06": -1.59, "screened hybrid": -1.54, "r²SCAN+rVV10": -1.57, "rev-vdW-DF2": -1.9, "r²SCAN+rVV10 with spin–orbit coupling": -1.57, "r²SCAN+rVV10 in the large cell": -1.58}, "above_the_valence_band_eV": {"HSE06": 4.98, "screened hybrid": 6.3, "r²SCAN+rVV10": 4.48, "rev-vdW-DF2": 4.08, "r²SCAN+rVV10 with spin–orbit coupling": 4.48, "r²SCAN+rVV10 in the large cell": 4.46}, "below_the_conduction_band_eV": {"HSE06": 0.69, "screened hybrid": 1.42, "r²SCAN+rVV10": 0.73, "rev-vdW-DF2": 0.29, "r²SCAN+rVV10 with spin–orbit coupling": 0.73, "r²SCAN+rVV10 in the large cell": 0.75}}], "agreement_of_the_methods": "HSE06, r²SCAN+rVV10 and rev-vdW-DF2 agree on the sign of the formation energy from the elements, and span 0.23 eV, or 17% of the largest. HSE06, screened hybrid, r²SCAN+rVV10 and rev-vdW-DF2 agree on its charge at mid-gap. From the vacuum, the 4 functionals' (+1/0) levels span 0.17 eV, or 3% of HSE06's gap. From the vacuum, the 4 functionals' (0/-1) levels span 0.36 eV, or 6% of HSE06's gap.", "states": [{"charge": 1, "method": "HSE06", "net_spin_μB": 0, "structure": "One Al lies 0.57 Å along the normal from a site of B, with 2 N at 1.70 Å and 1 O at 1.74 Å. One O lies 0.29 Å along the normal and 0.21 Å sideways from a site of N, with 2 B at 1.47 Å and 1 Al at 1.74 Å. The two sites are 1.44 Å apart. The sheet bends by 0.9 Å across the cell. The Al and the O are 1.73 Å apart.", "Bader_charges_e": ["Al +2.48", "O -1.68"], "one_electron_levels_in_the_gap_eV": {"HSE06": ["3.71: empty, 57% on Al, 21% on N, 11% on B, 11% on O", "5.19 (×2): empty, 71% on B, 22% on N, 6% on O", "5.55: empty, 46% on B, 40% on N, 8% on Al, 6% on O"], "r²SCAN+rVV10 with spin–orbit coupling": ["3.04 (×2): empty", "4.44 (×4): empty", "5.02 (×6): empty", "5.13 (×2): empty"]}, "charge_correction_eV": 0.93, "nearest_atoms": ["Al 0.00 -0.83 1.39", "O 0.00 0.83 0.90", "B -1.31 1.43 0.64", "B 1.31 1.43 0.63", "N 1.47 -1.64 1.13", "N -1.47 -1.65 1.13", "N -1.26 2.82 0.41", "N 1.26 2.82 0.41", "N 2.49 0.62 0.63", "N -2.49 0.62 0.64", "B 1.31 -3.05 0.81", "B -1.32 -3.05 0.82", "B -2.60 -0.86 0.74", "B 2.59 -0.86 0.73", "B 0.00 3.54 0.34", "N 0.00 -3.71 0.77"]}, {"charge": 0, "method": "HSE06", "net_spin_μB": 1, "structure": "One Al lies 1.09 Å along the normal from a site of B, with 2 N at 1.80 Å and 1 O at 1.90 Å. One O lies 0.21 Å along the normal and 0.15 Å sideways from a site of N, with 2 B at 1.43 Å and 1 Al at 1.90 Å. The two sites are 1.44 Å apart. The sheet bends by 0.8 Å across the cell. The Al and the O are 1.90 Å apart.", "largest_moments_μB": ["Al 0.76"], "Bader_charges_e": ["Al +1.73", "O -1.70"], "one_electron_levels_in_the_gap_eV": {"HSE06": ["2.06: up, filled, 72% on Al, 16% on N, 7% on B, 5% on O", "0.09: down, filled, 87% on N, 12% on B", "4.73: down, empty, 64% on Al, 17% on N, 13% on B, 6% on O"], "r²SCAN+rVV10 with spin–orbit coupling": ["0.11 (×2): filled", "1.85: filled", "4.07: empty", "5.12: empty", "5.17 (×3): empty"]}, "nearest_atoms": ["Al 0.00 -0.51 -1.79", "O 0.00 1.05 -0.71", "B 1.27 1.67 -0.51", "B -1.27 1.67 -0.51", "N 1.40 -1.33 -0.99", "N -1.40 -1.33 -0.99", "N -1.25 3.08 -0.30", "N 1.25 3.08 -0.30", "N 2.48 0.90 -0.53", "N -2.48 0.90 -0.53", "B 2.53 -0.58 -0.63", "B -2.53 -0.58 -0.63", "B 1.29 -2.72 -0.70", "B -1.29 -2.72 -0.70", "B 0.00 3.80 -0.25", "N 0.00 -3.43 -0.68"], "next_states_found": [{"higher_by_eV": {"HSE06": 1.6}, "net_spin_μB": 1, "structure": "One Al lies 0.41 Å along the normal and 0.29 Å sideways from a site of B, with 1 O at 1.72 Å, 2 N at 1.76 Å and 1 B at 2.41 Å. One O lies 1.24 Å along the normal and 0.50 Å sideways from a site of N, with 1 B at 1.37 Å and 1 Al at 1.72 Å. From it, that site's other neighbours are 1 B at 2.41 Å. The two sites are 1.44 Å apart. The sheet bends by 0.8 Å across the cell. The Al and the O are 1.72 Å apart."}]}, {"charge": -1, "method": "HSE06", "net_spin_μB": 0, "structure": "One Al lies 0.31 Å along the normal and 0.48 Å sideways from a site of B, with 1 O at 1.80 Å, 2 N at 1.83 Å and 2 B at 2.12 and 2.34 Å. One O lies 1.45 Å along the normal and 0.63 Å sideways from a site of N, with 1 B at 1.34 Å and 1 Al at 1.80 Å. From it, that site's other neighbours are 1 B at 2.75 Å. The two sites are 1.45 Å apart. The sheet bends by 0.9 Å across the cell. The Al and the O are 1.80 Å apart.", "Bader_charges_e": ["Al +2.42", "O -1.67"], "one_electron_levels_in_the_gap_eV": {"HSE06": ["0.05: filled, 63% on N, 22% on O, 13% on B", "0.14: filled, 81% on N, 13% on B, 5% on O", "0.47: filled, 79% on N, 13% on B, 6% on O", "0.56: filled, 81% on N, 14% on B", "2.08: filled, 52% on B, 17% on Al, 17% on N, 14% on O"], "r²SCAN+rVV10 with spin–orbit coupling": ["0.03 (×2): filled", "0.12 (×2): filled", "0.22 (×2): filled", "0.51 (×2): filled", "0.61 (×2): filled", "2.08 (×2): filled"]}, "charge_correction_eV": 0.93, "nearest_atoms": ["Al -0.24 -0.69 0.84", "O 0.43 0.41 2.10", "B 1.26 1.06 1.26", "B -1.45 0.92 0.15", "N 1.15 -1.85 0.56", "N -1.61 -1.89 0.72", "N 2.42 0.30 0.74", "N -1.42 2.38 0.25", "B 1.07 -3.26 0.46", "N 1.10 2.45 0.80", "B -1.49 -3.29 0.50", "N -2.75 0.26 0.16", "B -2.77 -1.19 0.33", "B 2.38 -1.15 0.58", "B -0.16 3.09 0.49", "N -0.20 -4.00 0.46"], "next_states_found": [{"higher_by_eV": {"HSE06": 0.03}, "net_spin_μB": 0, "structure": "One Al lies 1.40 Å along the normal from a site of B, with 2 N at 1.91 Å and 1 O at 2.22 Å. One O lies 0.12 Å sideways from a site of N, with 2 B at 1.39 Å and 1 Al at 2.22 Å. The two sites are 1.44 Å apart. The sheet bends by 0.7 Å across the cell. The Al and the O are 2.21 Å apart."}]}], "lowest_neutral_shapes_of_the_search": [{"method": "r²SCAN+rVV10, roughly, in the small cell", "above_the_lowest_eV": 0.0, "net_spin_μB": 1, "structure": "One Al lies 1.09 Å along the normal from a site of B, with 2 N at 1.80 Å and 1 O at 1.89 Å. One O lies 0.18 Å along the normal and 0.14 Å sideways from a site of N, with 2 B at 1.43 Å and 1 Al at 1.89 Å. The two sites are 1.44 Å apart. The sheet bends by 0.5 Å across the cell. The Al and the O are 1.89 Å apart."}, {"method": "r²SCAN+rVV10, roughly, in the small cell", "above_the_lowest_eV": 1.59, "net_spin_μB": 1, "structure": "One Al lies 0.44 Å along the normal and 0.29 Å sideways from a site of B, with 1 O at 1.72 Å, 2 N at 1.76 Å and 2 B at 2.42 and 2.45 Å. One O lies 1.28 Å along the normal and 0.48 Å sideways from a site of N, with 1 B at 1.38 Å and 1 Al at 1.72 Å. From it, that site's other neighbours are 1 B at 2.45 Å. The two sites are 1.45 Å apart. The sheet bends by 0.5 Å across the cell. The Al and the O are 1.72 Å apart."}], "run_times": ["r²SCAN+rVV10 single point in our DFT code (50 atoms): 9 s on 4 vCPUs (AMD EPYC).", "r²SCAN+rVV10 rough relaxations of the search, up to eight in turn, in our DFT code, 15 runs (50 atoms): 39 to 2,554 s each on 4 vCPUs (AMD EPYC 9755).", "relaxations with a learned potential, and not DFT (50 atoms): 4 s on one shared H100.", "r²SCAN+rVV10 single point in our DFT code, 5 runs (162 atoms): 28 to 126 s each on 16 vCPUs (AMD EPYC, AMD EPYC 9755, Intel Xeon 6975P-C).", "r²SCAN+rVV10 relaxation in our DFT code, 6 runs (162 atoms): 178 to 2,090 s each on 16 vCPUs (AMD EPYC 9755, Intel Xeon Platinum 8488C).", "HSE06 single point in our DFT code (162 atoms): 16 s on one H200.", "HSE06 relaxation in our DFT code, 8 runs (162 atoms): 14 to 36 s each on one H100.", "HSE06 search for a lower electronic state in our DFT code, 4 runs (162 atoms): 30 to 37 s each on one H100.", "r²SCAN+rVV10 search for a lower electronic state in our DFT code, 4 runs (162 atoms): 171 to 314 s each on 16 vCPUs (AMD EPYC 9755).", "screened hybrid single point in our DFT code (162 atoms): 33 s on one H200.", "screened hybrid single point with a search for a lower electronic state in our DFT code, 3 runs (162 atoms): 38 to 96 s each on one H100.", "rev-vdW-DF2 single point in our DFT code (162 atoms): 27 s on 16 vCPUs (AMD EPYC).", "rev-vdW-DF2 relaxation with a search for a lower electronic state in our DFT code, 3 runs (162 atoms): 187 to 325 s each on 16 vCPUs (AMD EPYC 9755).", "r²SCAN+rVV10 spin–orbit single point in our DFT code (162 atoms): 14 s on one H200.", "r²SCAN+rVV10 spin–orbit single point with a search for a lower electronic state in our DFT code, 3 runs (162 atoms): 11 to 25 s each on one H100.", "r²SCAN+rVV10 single point in our DFT code (288 atoms): 11 s on one H200.", "r²SCAN+rVV10 relaxation in our DFT code, 3 runs (288 atoms): 18 to 49 s each on one H100."]}